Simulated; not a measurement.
{"formula": "Hf2Co7", "space_group": "Fmmm", "property": "orbital make-up of the electronic states", "method": {"name": "r²SCAN, with Löwdin's projections of the states", "program": "our DFT code", "known_error": "In our tests on 61 crystals, our DFT code and VASP agreed within 0.05 eV on a centre and 1 point on a share nine times in ten, but another choice of orbitals often changes a share by 10 to 60% of itself, and typically moves a centre by 0.1 eV, or by 0.3 for an early metal's d and 0.7 for a metal's p."}, "notes": ["Our DFT code projects the states on free atoms' orbitals, made orthogonal by Löwdin's method, and our own script averages over energy, so counts and shares are approximate.", "A shell's centre is the mean energy of the middle 80% of its filled states, over all its element's atoms, and its marks are the means around their 10% and 90% points. Its count includes its share of the bonds, so a formally empty shell has one too.", "Energies are from the Fermi level, and states are counted down to −12 eV, or −17 for Hf 5d. A shell may have gaps between its marks, so its centre is a mean and needn't be a level. Weight in a distant band can pull a mark far out, and the centre too.", "Densities of states are of both spins, and are converged to about 5%, except beside narrow peaks and in dips. Those at the Fermi level are averaged over about 0.1 eV, so beside a steep edge they take in its tail.", "The rest of the states lies in shells that aren't named, such as most elements' outer s, or in no orbital, as between the atoms. Most metals' empty p shells aren't projected on, so their neighbours' counts and shares take in part of that weight.", "These states are calculated without spin–orbit coupling, which would split Hf 5d.", "The remaining notes are on the crystal's structure and ground state.", "r²SCAN puts the magnetic metals Cr, Fe and Co too low in energy beside many of their compounds, so one that has been made can seem unstable, most of all where that element is among its competing phases.", "r²SCAN can give a metal moments that are too large, or that the real one lacks, and can choose the wrong order."], "structure": {"cell": {"a": 4.545, "b": 8.483, "c": 12.003}, "sites": [["Hf", "8i", 0, 0, 0.3632], ["Co", "4a", 0, 0, 0], ["Co", "8e", 0.25, 0.25, 0], ["Co", "16m", 0, 0.1667, 0.173]], "relaxed_in": "r²SCAN", "starting_structure": "a calculated one from the Materials Project"}, "values": {"filled_shells": {"Hf 5d": {"electrons_per_atom": 3.3, "centre_eV": -2.84, "lower_mark_eV": -5.2, "upper_mark_eV": -0.7}, "Co 3d": {"electrons_per_atom": 7.8, "centre_eV": -2.71, "lower_mark_eV": -4.6, "upper_mark_eV": -0.9}}, "states_at_the_fermi_level_per_eV_per_atom": 0.93, "mean_states_per_eV_per_atom_in_ranges_from_the_fermi_level": {"−1.5 to 0 eV": 0.88, "−0.3 to 0 eV": 0.86, "0 to 0.3 eV": 0.97, "0 to 1.5 eV": 0.96}, "shares_at_the_fermi_level_percent": {"Co 3d": 79, "Hf 5d": 12, "the rest": 9}, "states_at_the_fermi_level_per_eV_per_atom_of_its_element": {"Hf 5d": 0.5, "Co 3d": 0.94}}, "ground_state": {"method": "r²SCAN", "program": "our DFT code", "energy_above_hull_meV_per_atom": 23, "magnetic_order": "ferromagnetic"}, "notes_on_the_results": {"notes": ["Within 1.5 eV of the Fermi level the density of states, per eV and atom and averaged over about 0.1 eV, is highest (1.59) at the lower end of that range. Within 1.5 eV of the Fermi level it is lowest (0.59) at +1.40 eV.", "The remaining notes are on the crystal's structure and ground state.", "The crystal's relaxation began in space group C2/m with 9 atoms in the primitive cell, and ended within 0.03 Å of the higher symmetry of space group Fmmm."]}, "run_times": {"this_property": ["Our DFT code, r²SCAN single point with density of states (9 atoms, 486 k-points, 3,179-point k-mesh for the density of states, spin-polarised): 2.5 min on 16 vCPUs (Intel Xeon)."]}}